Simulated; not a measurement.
{"formula": "MnTa3Te8", "space_group": "R3m", "property": "Bader charges", "method": {"name": "r²SCAN+rVV10, with Bader's analysis of the density", "program": "our DFT code", "known_error": "In our tests on over 100 crystals, our DFT code's and VASP's mean charges of an element differed by 0.01 e in the median, and by about 0.3 e at most, in perchlorates, where our DFT code's match a calculation with all the electrons."}, "notes": ["Sites are numbered by element in the order of the structure's list, and are given only where an element's atoms differ by 0.05 e or more.", "A Bader charge is not an oxidation state: in a salt it's usually smaller, and in an alloy it also counts how the atoms share the space.", "Our own script averages the atoms' charges, and gives any maximum of the density on a bond between two like atoms of a non-metal or metalloid to those atoms.", "Electrons between the atoms, as in an electride, count as an atom's unless the density has a maximum there.", "The values leave out spin–orbit coupling.", "The remaining notes are on the crystal's structure and ground state.", "r²SCAN+rVV10 can give a metal moments that are too large, or that the real one lacks, and can choose the wrong order."], "caution": "The crystal's structure or ground state is in some doubt; see the notes after the results.", "values": {"mean_charges_e": {"Mn": 0.77, "Ta": 1.3, "Te": -0.58}, "charges_of_unlike_sites_e": {"Te1": -0.65, "Te2": -0.65, "Te3": -0.67, "Te4": -0.65, "Te5": -0.37, "Te6": -0.37, "Te7": -0.65, "Te8": -0.66}, "mean_basin_volumes_Å3": {"Mn": 12.4, "Ta": 16.3, "Te": 33.2}}, "structure": {"cell": {"a": 3.712, "c": 82.105}, "sites": [["Mn", "3a", 0, 0, 0], ["Ta", "3a", 0, 0, 0.2521], ["Ta", "3a", 0, 0, 0.5004], ["Ta", "3a", 0, 0, 0.7487], ["Te", "3a", 0, 0, 0.145], ["Te", "3a", 0, 0, 0.189], ["Te", "3a", 0, 0, 0.3933], ["Te", "3a", 0, 0, 0.4373], ["Te", "3a", 0, 0, 0.6471], ["Te", "3a", 0, 0, 0.6862], ["Te", "3a", 0, 0, 0.8967], ["Te", "3a", 0, 0, 0.9407]], "relaxed_in": "r²SCAN+rVV10", "starting_structure": "a calculated one, made by putting other elements into a structure from the Materials Project or the Crystallography Open Database and relaxing it with the learned potential PET-OMat"}, "ground_state": {"method": "r²SCAN+rVV10", "program": "our DFT code", "energy_above_hull_meV_per_atom": 43, "magnetic_order": "ferrimagnetic"}, "notes_on_the_results": {"notes": ["The remaining notes are on the crystal's structure and ground state.", "In its magnetic order, a distortion shifts atoms by up to 0.03 Å, which is averaged out in the structure that is given.", "Spin–orbit coupling takes the ground state's density of states at the Fermi level from 0.41 to 0.53 per eV per atom."]}, "run_times": {"this_property": ["Our DFT code, r²SCAN+rVV10 single point with Bader charges (48 atoms, 100 k-points, spin-polarised): 97 min on 16 vCPUs (AMD EPYC)."]}}